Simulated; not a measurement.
{"formula": "MgAg2Au", "space_group": "F-43m", "property": "Bader charges", "method": {"name": "r²SCAN, with Bader's analysis of the density", "program": "our DFT code", "known_error": "In our tests on over 100 crystals, our DFT code's and VASP's mean charges of an element differed by 0.01 e in the median, and by about 0.3 e at most, in perchlorates, where our DFT code's match a calculation with all the electrons."}, "notes": ["Sites are numbered by element in the order of the structure's list, and are given only where an element's atoms differ by 0.05 e or more.", "A Bader charge is not an oxidation state: in a salt it's usually smaller, and in an alloy it also counts how the atoms share the space.", "Our own script averages the atoms' charges, and gives any maximum of the density on a bond between two like atoms of a non-metal or metalloid to those atoms.", "Electrons between the atoms, as in an electride, count as an atom's unless the density has a maximum there.", "The values leave out spin–orbit coupling."], "caution": "The crystal's structure or ground state is in some doubt; see the notes after the results.", "structure": {"cell": {"a": 6.536}, "sites": [["Mg", "4a", 0, 0, 0], ["Ag", "4b", 0.5, 0.5, 0.5], ["Ag", "4c", 0.25, 0.25, 0.25], ["Au", "4d", 0.75, 0.75, 0.75]], "relaxed_in": "r²SCAN", "starting_structure": "a calculated one from the Open Quantum Materials Database"}, "values": {"mean_charges_e": {"Mg": 1.61, "Ag": -0.25, "Au": -1.12}, "charges_of_unlike_sites_e": {"Ag1": -0.09, "Ag2": -0.4}, "mean_basin_volumes_Å3": {"Mg": 5.9, "Ag": 19.2, "Au": 25.5}}, "ground_state": {"method": "r²SCAN", "program": "our DFT code", "energy_above_hull_meV_per_atom": 61, "magnetic_order": "none"}, "notes_on_the_results": {"notes": ["The remaining notes are on the crystal's structure and ground state.", "Another structure of this formula, one from OQMD in space group I4/mmm, lies 21 meV per atom below the crystal."]}, "run_times": {"this_property": ["Our DFT code, r²SCAN single point with Bader charges (4 atoms, 15×15×15 k-mesh): 27 s on 4 vCPUs (Intel Xeon)."]}}